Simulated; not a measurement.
{"formula": "SrFeIrAs2", "space_group": "I-4m2", "property": "magnetic moments under pressure", "method": {"name": "r²SCAN, from cells of slightly less and more volume with the shape and atoms relaxed, at 0 K", "program": "dft", "known_error": "In our tests of r²SCAN on three strongly magnetic metals, the net moment's fall with pressure was within 12% of the measured one in two of them, but three times too small in YFe₂, and in 29 crystals whose d ln m/d ln V was 1 or more, another meta-GGA found no magnetic order in half, and typically differed by a factor of two in the rest."}, "notes": ["The values leave out spin–orbit coupling.", "The remaining notes are on the crystal's structure and ground state.", "r²SCAN puts the magnetic metals Cr, Fe and Co too low in energy beside many of their compounds, so one that has been made can seem unstable, most of all where that element is among its competing phases.", "r²SCAN can give a metal moments that are too large, or that the real one lacks, and can choose the wrong order."], "values": {"log_moment_slope_with_log_volume": 0.5, "hydrostatic_bulk_modulus_GPa": 78.5}, "structure": {"cell": {"a": 4.028, "c": 12.27}, "sites": [["Sr", "2a", 0, 0, 0], ["Fe", "2c", 0, 0.5, 0.25], ["Ir", "2d", 0, 0.5, 0.75], ["As", "4e", 0, 0, 0.3631]], "relaxed_in": "r²SCAN", "starting_structure": "a calculated one from the Open Quantum Materials Database"}, "ground_state": {"method": "r²SCAN", "program": "dft", "energy_above_hull_meV_per_atom": 108, "magnetic_order": "antiferromagnetic"}, "notes_on_the_results": {"notes": ["With 2% less and more volume (steps of 0.02 in ln V), and the shape and atoms relaxed, in the same magnetic order, the pressure changes by +1.64 and −1.50 GPa, which is a bulk modulus of 78.5 GPa. Each 1% of volume changes a by 0.22% and c by 0.57%.", "The integral of the spin density's size, which is 0.68 μB per atom, changes by −1.04% when squeezed and by +0.95% when stretched, so d ln m/d ln V is 0.50."]}, "run_times": {"this_property": ["r²SCAN relaxation in a fixed cell, 8 runs (10 atoms, 432 k-points, spin-polarised, 2 steps): 36 to 98 s each on 16 vCPUs, summing to 7.6 min."]}}